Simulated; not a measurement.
{"formula": "Ra2MnB6O12", "space_group": "R-3", "property": "refractive index and optical absorption", "method": {"name": "r²SCAN+U by independent particles, moved to HSE06's gap, without excitons, local fields, phonons or spin–orbit coupling", "program": "dft", "known_error": "We have no test on magnets, and in our tests on 54 other crystals with direct gaps over 1.2 eV, it missed the refractive index measured below the gap by 3% on average."}, "notes": ["In a magnet one shift for all transitions is crude, and those within an ion's own shell, which colour many such crystals, are missing.", "The onsets share the error of HSE06's gap. We have no test on such salts of divalent manganese, and in our tests on ten ionic halides without moments, to which it gave 4 to 6 eV, HSE06 was 1.1 to 2.6 eV narrower than the measured band gap.", "The remaining notes are on the crystal's structure and ground state.", "Nearly all the compounds of Ra from which the hull is built are copies of like elements' compounds, so a missing competing phase is likelier than usual.", "In our tests on oxides of divalent Mn or Ni, the gap in r²SCAN with a U was mostly too narrow, by up to 1.8 eV.", "r²SCAN+U can choose the wrong magnetic order, or give one to a crystal that really has none."], "caution": "The crystal's structure or ground state is in some doubt; see the notes after the results.", "structure": {"cell": {"a": 7.223, "c": 17.085}, "sites": [["Ra", "6c", 0, 0, 0.213], ["Mn", "3a", 0, 0, 0], ["B", "18f", 0.0555, 0.2202, 0.588], ["O", "18f", 0.0121, 0.7664, 0.0813], ["O", "18f", 0.0525, 0.2111, 0.4109]], "relaxed_in": "r²SCAN+U (U = 1.7 eV on Mn)", "starting_structure": "a guess, made by putting other elements into another crystal's structure, with its cell estimated from like compounds, by learned potentials and a fit to DFT's volumes"}, "values": {"refractive_index_at_long_wavelengths": 1.69, "electronic_permittivity": 2.87, "refractive_index_at_589_nm": 1.71, "refractive_index_at_589_nm_by_polarisation": {"across c": 1.74, "along c": 1.65}, "birefringence_at_long_wavelengths": 0.08, "birefringence_at_589_nm": 0.083, "abbe_number": 65, "onset_of_direct_absorption_at_1_per_μm_eV": 6.01, "onset_above_band_gap_eV": 1.13, "onset_of_direct_absorption_at_10_per_μm_eV": 7.7, "direct_absorption_at_589_nm_per_μm": 0, "efficiency_of_an_ideal_solar_cell_0.5_μm_thick_by_direct_absorption_percent": 0.0}, "ground_state": {"method": "r²SCAN+U", "program": "dft", "energy_above_hull_meV_per_atom": 0, "magnetic_order": "ferromagnetic", "kind_of_order_is_decided_in_this_method": false}, "notes_on_the_results": {"notes": ["Every transition is moved up by 0.96 eV, which makes the least direct gap 5.12 eV, as in HSE06. The band gap in HSE06 is 4.88 eV, and without phonons nothing is absorbed between the two.", "The transition across r²SCAN+U's least direct gap, at Γ, is forbidden or nearly so: its Kane energy 2|p|²/m is under 0.01 eV. The first transition at that point whose mean Kane energy is 1 eV or more lies 1.97 eV higher.", "Direct absorption that is under 1 per μm, but can still matter in a thick piece, begins at the least direct gap of 5.12 eV.", "The polarisations' onsets lie close together: their spread, from where one reaches 1 per μm to where all do, is 0.03 eV.", "Up to 12 eV, the mean ε₂, smoothed by 0.1 eV, has a peak of 3.4 at 9.7 eV.", "The remaining notes are on the crystal's structure and ground state.", "The magnetic order is undecided, since the lowest states are too close to rank with confidence. The spins lie 7.1 Å or more apart and hardly couple, so they would be paramagnetic at all but the lowest temperatures.", "The gap depends on the order: in r²SCAN+U and on the same k-points, another state, with opposed spins and no net moment, has a gap that is 0.11 eV wider."]}, "run_times": {"this_property": ["HSE06 single point with band energies (21 atoms, 3×3×3 k-mesh, bands at 3 k-points, spin-polarised): 17 s on 32 vCPUs (AMD EPYC).", "r²SCAN+U single point with independent-particle optics, 2 runs (21 atoms, 6×6×6 k-mesh, spin-polarised): 48 s (1 k-point for the optics, 50 empty bands) and 13 min (73 empty bands, k·p interpolation between the k-points) on 16 vCPUs (Intel Xeon).", "Together these used 3.8 vCPU-hours."]}}